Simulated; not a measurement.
{"formula": "CaZn5Ga7", "space_group": "Imm2", "property": "orbital make-up of the electronic states", "method": {"name": "r²SCAN, with Löwdin's projections of the states", "program": "our DFT code", "known_error": "In our tests on 61 crystals, our DFT code and VASP agreed within 0.05 eV on a centre and 1 point on a share nine times in ten, but another choice of orbitals often changes a share by 10 to 60% of itself, and typically moves a centre by 0.1 eV, or by 0.3 for an early metal's d and 0.7 for a metal's p."}, "notes": ["Our DFT code projects the states on free atoms' orbitals, made orthogonal by Löwdin's method, and our own script averages over energy, so counts and shares are approximate.", "A shell's centre is the mean energy of the middle 80% of its filled states, over all its element's atoms, and its marks are the means around their 10% and 90% points. Its count includes its share of the bonds, so a formally empty shell has one too.", "In our tests against measurement (in arXiv:1505.05245 and arXiv:2007.11150), r²SCAN put the d states of Zn and Cd 1.6 to 3.2 eV too high.", "Energies are from the Fermi level, and states are counted down to −17 eV. A shell may have gaps between its marks, so its centre is a mean and needn't be a level. Weight in a distant band can pull a mark far out, and the centre too.", "Densities of states are of both spins, and are converged to about 5%, except beside narrow peaks and in dips. Those at the Fermi level are averaged over about 0.1 eV, so beside a steep edge they take in its tail.", "The rest of the states lies in shells that aren't named, such as most elements' outer s, or in no orbital, as between the atoms. Most metals' empty p shells aren't projected on, so their neighbours' counts and shares take in part of that weight.", "The empty d shell of Ca is projected on for the shares, and not for the counts.", "The d shell of Ca is wide enough to take in part of the neighbours' states, so its weight at the Fermi level can be too high."], "structure": {"cell": {"a": 5.344, "b": 9.123, "c": 9.122}, "sites": [["Ca", "2a", 0, 0, 0], ["Zn", "2b", 0, 0.5, 0.2793], ["Zn", "8e", 0.2503, 0.2464, 0.7491], ["Ga", "2a", 0, 0, 0.3538], ["Ga", "2a", 0, 0, 0.6478], ["Ga", "2b", 0, 0.5, 0.7172], ["Ga", "4d", 0, 0.2948, 0.4977], ["Ga", "4d", 0, 0.352, 0.9994]], "relaxed_in": "r²SCAN", "starting_structure": "a calculated one from the Alexandria database"}, "values": {"filled_shells": {"Zn 3d": {"electrons_per_atom": 9.9, "centre_eV": -8.1, "lower_mark_eV": -8.6, "upper_mark_eV": -7.7}, "Ga 4s": {"electrons_per_atom": 1.4, "centre_eV": -6.07, "lower_mark_eV": -10.3, "upper_mark_eV": -1.3}, "Ga 4p": {"electrons_per_atom": 2.5, "centre_eV": -4.15, "lower_mark_eV": -9.0, "upper_mark_eV": -0.9}}, "states_at_the_fermi_level_per_eV_per_atom": 0.3, "mean_states_per_eV_per_atom_in_ranges_from_the_fermi_level": {"−1.5 to 0 eV": 0.29, "−0.3 to 0 eV": 0.28, "0 to 0.3 eV": 0.32, "0 to 1.5 eV": 0.36}, "shares_at_the_fermi_level_percent": {"Ga 4p": 45, "Ga 4s": 23, "Ca 3d": 6, "Zn 3d": 2, "the rest": 24}, "states_at_the_fermi_level_per_eV_per_atom_of_its_element": {"Ca 3d": 0.24, "Zn 3d": 0.012, "Ga 4s": 0.13, "Ga 4p": 0.25}}, "ground_state": {"method": "r²SCAN", "program": "our DFT code", "energy_above_hull_meV_per_atom": 110, "magnetic_order": "none"}, "notes_on_the_results": {"notes": ["Within 1.5 eV of the Fermi level the density of states, per eV and atom and averaged over about 0.1 eV, is highest (0.44) at the upper end of that range. Within 1.5 eV of the Fermi level it is lowest (0.27) at −1.15 eV."]}, "run_times": {"this_property": ["Our DFT code, r²SCAN single point with density of states, 2 runs (13 atoms, 8×8×8 k-mesh, 14×14×14 k-mesh for the density of states): 82 s to 1.8 min each on 16 vCPUs (AMD EPYC).", "Of these, the runs added for the analysis of the shells (methods run: r²SCAN) used 29 vCPU-minutes.", "Of these, the runs added for the analysis of the Fermi level (methods run: r²SCAN) used 22 vCPU-minutes.", "A calculation may also rest on runs that weren't added for it."]}}